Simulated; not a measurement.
{"formula": "SrSeF6", "space_group": "Fm-3m", "property": "effective masses", "method": {"name": "r²SCAN without spin–orbit coupling or phonons, as the bare bands' conductivity masses, averaged over each edge's carriers at 300 K", "program": "The DFT code and BoltzTraP2 26.3.1", "known_error": "In our tests against HSE06 with spin–orbit coupling, r²SCAN's mean masses were 8% off for the electrons of 12 semiconductors and 13% off for the holes of nine, which were mostly too light."}, "notes": ["The distance to the next band is the least at one k-point, among the states within 0.1 eV of the edge.", "The remaining notes are on the crystal's structure and ground state.", "The gap of a halide in r²SCAN is typically 25 to 35% too narrow, by our tests."], "values": {"electron_mass_mₑ": 2.1, "electron_density_of_states_mass_mₑ": 5.2, "effective_density_of_conduction_states_at_300_K_per_cm3": 2.9e+20, "conduction_bottom_at": "L", "distance_to_the_next_conduction_band_eV": 0.12, "hole_mass_mₑ": 1.5, "hole_density_of_states_mass_mₑ": 3.5, "effective_density_of_valence_states_at_300_K_per_cm3": 1.6e+20, "valence_top_at": "L", "distance_to_the_next_valence_band_eV": 2.23}, "structure": {"cell": {"a": 8.703}, "sites": [["Sr", "4a", 0, 0, 0], ["Se", "4b", 0.5, 0.5, 0.5], ["F", "24e", 0.2773, 0, 0]], "relaxed_in": "r²SCAN", "starting_structure": "a calculated one, made by putting other elements into a structure from the Materials Project or the Crystallography Open Database and relaxing it with the learned potential PET-OMat"}, "ground_state": {"method": "r²SCAN", "program": "dft", "energy_above_hull_meV_per_atom": 116, "magnetic_order": "none"}, "run_times": {"this_property": ["r²SCAN single point with band energies, 2 runs (8 atoms, 4×4×4 k-mesh): 5 s (bands at 20 k-points) and 8 s (bands at 104 k-points) on 4 vCPUs (AMD EPYC).", "r²SCAN single point with band energies, 3 runs (8 atoms, 4×4×4 k-mesh): from 4 s (bands at 255 k-points) to 8 s (bands at 320 k-points) on 16 vCPUs (AMD EPYC), summing to 18 s.", "BoltzTraP2, band interpolation and Boltzmann transport (8 atoms, 4 bands, 359 irreducible k-points): 8 s on 4 vCPUs (Intel Xeon).", "Together these used 6.2 vCPU-minutes."]}}